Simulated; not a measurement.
{"formula": "YOF", "space_group": "Pnma", "property": "point defect", "of": {"defect": "N on O's site"}, "method": {"name": "DD-RSH-CAM supercell at one k-point, with the atoms held where r²SCAN left them after a search in PBEsol, and corrected for its size", "program": "VASP 6.6.1, with our DFT code for the band gap and the permittivities, and pydefect 0.10.1 for the correction", "known_error": "Four deep acceptors' levels were 0.4 to 1.2 eV deeper than measured."}, "notes": ["Charges from +3 to −1 were calculated, in a supercell of 96 atoms whose images lie 11.0 Å apart. There, at one mean-value k-point, away from Γ, VASP relaxed 20 defect structures with PBEsol, and then, with r²SCAN, the best at each charge that the defect held. A relaxation stops, often at its first step in the second functional, once it is predicted to gain under 4 meV more in the first or 8 meV in the second, and that gain is counted. One that runs out of steps may have up to 50 meV left. The size correction (after Kumagai and Oba) uses a static permittivity of 8.4 to 13.8 by axis.", "In our tests on nine oxides of Zn, Cd or main-group metals, DD-RSH-CAM's gap was always wider than the measured one, by 0.7 eV on average. So this gap may be too wide, and levels may lie nearer one edge or both than is given.", "The remaining notes are on the crystal's structure and ground state.", "The gap in r²SCAN is typically 20 to 30% too narrow, by our tests."], "caution": "Some of these results are doubtful; see the notes after them.", "structure": {"cell": {"a": 10.961, "b": 3.697, "c": 4.064}, "sites": [["Y", "4c", 0.1014, 0.25, 0.2467], ["O", "4c", 0.0165, 0.25, 0.7449], ["F", "4c", 0.2736, 0.25, 0.5884]], "relaxed_in": "r²SCAN", "starting_structure": "a calculated one from the Alexandria database"}, "values": {"host_band_gap_eV": 8.51, "stable_charges": null, "transition_levels": [{"charges": "+3/+2", "above_valence_band_eV": 2.83, "below_conduction_band_eV": 5.68}, {"charges": "+2/0", "above_valence_band_eV": null, "below_conduction_band_eV": null}, {"charges": "0/-1", "above_valence_band_eV": 3.81, "below_conduction_band_eV": 4.7}]}, "ground_state": {"method": "r²SCAN", "program": "our DFT code", "energy_above_hull_meV_per_atom": 19, "magnetic_order": "none"}, "notes_on_the_results": {"notes": ["VASP then ran DD-RSH-CAM on five of the defect's structures and on the perfect cell, with the atoms held. Those are the states that were stable in r²SCAN or might become so, and the hybrid hasn't tested any other charge. The valence-band top is the perfect cell's highest level, moved by r²SCAN's step from its k-point to the true top, and the gap of 8.5 eV is DD-RSH-CAM's by our DFT code. DD-RSH-CAM's share of exact exchange falls from 100% at short range to 32% at long range, which is the inverse of the crystal's electronic permittivity, and is half way between at 0.3 Å.", "The study in r²SCAN has these doubts. The closed shell at a charge of +1 came out unstable beside a stable open one, from whose structure it wasn't started. So a lower form or spin of it may have been missed, and its energy and levels aren't settled. The hybrid ran only on its structures, so a level beside a charge of +1 isn't settled here either.", "As the Fermi level rises through the gap, the defect's charge seems to go from +3 to +2, then 0, then −1. (+3/+2) lies 2.83 eV above the valence-band top and 5.68 eV below the conduction-band bottom. (+2/0) isn't settled, and came out 3.34 eV above the valence-band top and 5.17 eV below the conduction-band bottom. It takes more than one electron at once (negative U), and there the charge +1 lies 0.45 eV higher. (0/−1) lies 3.81 eV above the valence-band top and 4.70 eV below the conduction-band bottom.", "Counting from the valence-band top, the study from r²SCAN's energies, in HSE06's gap of 6.7 eV, has (+3/+2) at 1.39 eV; (+2/0) at 1.97 eV; (0/−1) at 2.38 eV. That puts (+3/+2) 5.26 eV, (+2/0) 4.68 eV and (0/−1) 4.28 eV below HSE06's conduction-band bottom. Not all of that study's levels are settled.", "At a charge of −1, it has 4 Y at 2.19 Å, where O had 4 Y at 2.23 to 2.26 Å. At a charge of 0, with one unpaired electron and 72% of the atoms' spin on one N, it has 4 Y at 2.30 Å and 3 O at 2.66 to 2.78 Å, where O had 4 Y at 2.23 to 2.26 Å and 3 O at 2.74 to 2.80 Å. At a charge of +2, with one unpaired electron and 63% of the atoms' spin on one N, it has 1 O at 1.40 Å and 2 Y at 2.35 to 2.38 Å, where O had 4 Y at 2.23 to 2.26 Å (of which 2 Y are now 2.65 to 2.69 Å away), and lies 0.5 Å off the site, and one O atom has moved 0.8 Å towards the defect's site. At a charge of +3, with two unpaired electrons and 91% of the atoms' spin on one N and one O, it has 1 O at 1.28 Å, where O had 4 Y at 2.23 to 2.26 Å (of which 4 Y are now 2.56 to 2.67 Å away), and lies 0.3 Å off the site, and one O atom has moved 1.2 Å towards the defect's site.", "At a charge of +3, DD-RSH-CAM leaves a force of 1.8 eV/Å, net of any in the perfect cell, on an atom, so that state might gain up to some tenths of an eV by relaxing.", "No charge more positive than +3 was calculated, though it may reach one, so a level may be missing. Each charge's spin was chosen at a k-point that splits degenerate levels, and in PBEsol unless another came close there, so a higher one may be the true one. Only the nearest neighbours are listed, so longer bonds may be left out.", "The remaining notes are on the crystal's structure and ground state.", "The crystal lies 19 meV per atom above another structure of this formula, a measured one (COD 2106385) in space group R-3m."]}, "run_times": {"this_property": ["Our DFT code, r²SCAN DFPT permittivity and Born charges with their ground state (12 atoms, 60 k-points, further k-points of its own for the field's response): 8 s on 16 vCPUs (AMD EPYC).", "Our DFT code, RPA@r²SCAN dielectric matrix at one q-point with its ground state (12 atoms, 4 k-points, 687 empty bands, 150 eV screening cutoff): 11 s on 16 vCPUs (Intel Xeon).", "Our DFT code, DD-RSH-CAM single point (12 atoms, 36 k-points): 19 s on 16 vCPUs (Intel Xeon).", "Our DFT code, r²SCAN single point (12 atoms, 60 k-points): 7 s on 4 vCPUs (AMD EPYC).", "Our DFT code, HSE06 single point (12 atoms, 36 k-points): 25 s on 16 vCPUs (AMD EPYC).", "Our DFT code, r²SCAN single point with band energies (12 atoms, 120 k-points, bands at 4 k-points): 13 s on 4 vCPUs (AMD EPYC).", "Our DFT code, r²SCAN DFPT Γ-point phonons, permittivity and Born charges with their ground state (12 atoms, 60 k-points, further k-points of its own for the field's response): 19 s on 16 vCPUs (AMD EPYC).", "pydefect, finite-size charge corrections, 26 runs: 2 to 5 s each on 4 vCPUs, summing to 64 s.", "Its runs, timed or not, include those on the perfect crystal, and the semilocal search for the defect's structures."]}}